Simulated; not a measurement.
{"material": "amorphous Hf₀.₉Ca₀.₁O₁.₉ on InAlAs₂", "family": "amorphous insulators on silicon, germanium and other cubic channels", "design": {"channel": "InAlAs2", "host": "Hf", "guest": "Ca", "share": 0.1, "nitrogen": 0}, "what": "one periodic stack of amorphous Hf₀.₉Ca₀.₁O₁.₉ and InAlAs₂(001), with two interfaces", "formula": "Al24Ca5Hf43In24As40O103", "method": "A stack is periodic, with two abrupt interfaces on InAlAs₂(001), and has no native oxide, interlayer, hydrogen or fixed charge. Both of the channel's faces end in Al and In. The insulator has just enough extra anions to take the electrons of the faces' cut bonds. The channel is an unstrained, ordered cell of eight atoms, and not a random alloy. The insulator was melted and quenched between the faces by the learned potential PET-MAD, with every mass set to 25 u, under restraints that keep the channel whole, its back bonds free of anions, the anions apart and the film unpolarised. Then r²SCAN relaxed it for up to about eight steps at one k-point, with the channel's inner planes held, and lined up the two sides by the potentials at their atoms. The insulator's edges are medians over 6 cells of the glass alone, which PET-MAD quenched and r²SCAN relaxed. They are from PBE0 with 1/ε∞ of exact exchange, in one snapshot of PET-MAD's zero-point and 300 K vibrations. The channel's edges are HSE06's at r²SCAN's lattice, with the valence edge raised as spin–orbit coupling raises r²SCAN's. The code is our DFT code, but for the channel's lattice and spin–orbit shift and the glass's ε∞, which are VASP's.", "check_against_measurements": {"summary": "This method failed its check, against internal photoemission from one group on 12 channels and photoemission from seven groups on silicon. Between channels, a change in the insulator's conduction edge over the channel's valence edge was 0.68 eV off (root mean square), where 0.5 was allowed and predicting no change gives 0.70. A change of insulator was 0.69 eV off for electrons, against 0.64, and 0.87 for holes, against 0.92. Without silica, both were about twice as far off as predicting no change. Against internal photoemission, the conduction edges of insulators other than silica lay 0.5 eV too low on silicon, on average, and 0.5 eV too high on germanium. Barriers for holes were 0.7 eV too high on average, and Al₂O₃'s and HfO₂'s on silicon 0.9 to 2.3 eV too high. Nine of the alloy channels weren't compared, SiGe among them. The channel's gap, which the barrier for electrons subtracts, is unchecked, as are the density, the permittivity and the bonds.", "properties": {}}, "caveats": ["The potential feels no long-range field, and it sets where the ions near the interface end up, and so the interface's dipole. Melting eight pairs again in r²SCAN moved their mean barriers by up to 0.7 eV, and the standard errors leave that out.", "A stack has a gap if r²SCAN gives it over 0.3 eV at its one k-point. The others are averaged in, and the mean is unsound if they are the majority.", "By our own rule, a cell is partly crystallised if its cations' strongest Bragg peak is over half a perfect crystal's. Glassy ones have 0.15 to 0.4 of it, and some lie between.", "The hybrid's gaps of these glasses can miss those of real films by about 2 eV either way. Silica's is 9.9 eV against a measured 8.9 (Afanas'ev and Stesmans, 2000)."], "this_stack": {"electron_barrier_ev": 2.656, "hole_barrier_ev": 2.219, "r2scan_gap_at_one_k_point_ev": 1.65}, "mean_of_all_stacks": {"electron_barrier_ev": 2.004, "hole_barrier_ev": 2.871, "percent_with_a_gap": 100.0}, "partly_crystallised": false, "strongest_bragg_peak_of_the_cations": 0.228, "mean_atom_of_the_channel_faces": {"bonds_to_insulator_anions": 1.938, "bonds_to_insulator_cations": 0.0, "bonds_along_the_face": 0.0, "share_with_under_four_bonds": 0.125}, "largest_force_left_ev_angstrom": 0.054, "quench_ps": 13.8, "structure_from_learned_potential": {"lattice_angstrom": [[11.771, 0.0, 0.0], [0.0, 11.771, 0.0], [0.0, 0.0, 32.289]], "sites_fractional": [["Al", 0.9959, 0.0021, 0.4609], ["In", 0.2909, 0.3192, 0.4673], ["Al", 0.9655, 0.5212, 0.4519], ["In", 0.2928, 0.7665, 0.4571], ["Al", 0.5086, 0.9801, 0.4628], ["In", 0.776, 0.2766, 0.4543], ["Al", 0.5223, 0.533, 0.4687], ["In", 0.7133, 0.7085, 0.432], ["As", 0.1217, 0.3973, 0.4175], ["As", 0.392, 0.1357, 0.4236], ["As", 0.121, 0.8755, 0.4166], ["As", 0.4067, 0.6278, 0.4106], ["As", 0.6053, 0.369, 0.4142], ["As", 0.9023, 0.1355, 0.4111], ["As", 0.6094, 0.8856, 0.4037], ["As", 0.8839, 0.6234, 0.3939], ["Al", 0.0136, 0.2616, 0.3661], ["In", 0.254, 0.0092, 0.3702], ["Al", 0.0118, 0.7613, 0.3633], ["In", 0.257, 0.5085, 0.3663], ["Al", 0.5009, 0.2437, 0.3677], ["In", 0.7609, 0.0106, 0.3649], ["Al", 0.5002, 0.7531, 0.3616], ["In", 0.734, 0.481, 0.3622], ["As", 0.1142, 0.125, 0.319], ["As", 0.3858, 0.375, 0.319], ["As", 0.1142, 0.625, 0.319], ["As", 0.3858, 0.875, 0.319], ["As", 0.6142, 0.125, 0.319], ["As", 0.8858, 0.375, 0.319], ["As", 0.6142, 0.625, 0.319], ["As", 0.8858, 0.875, 0.319], ["Al", 0.0, 0.0, 0.2734], ["In", 0.25, 0.25, 0.2734], ["Al", 0.0, 0.5, 0.2734], ["In", 0.25, 0.75, 0.2734], ["Al", 0.5, 0.0, 0.2734], ["In", 0.75, 0.25, 0.2734], ["Al", 0.5, 0.5, 0.2734], ["In", 0.75, 0.75, 0.2734], ["As", 0.1142, 0.375, 0.2278], ["As", 0.3858, 0.125, 0.2278], ["As", 0.1142, 0.875, 0.2278], ["As", 0.3858, 0.625, 0.2278], ["As", 0.6142, 0.375, 0.2278], ["As", 0.8858, 0.125, 0.2278], ["As", 0.6142, 0.875, 0.2278], ["As", 0.8858, 0.625, 0.2278], ["Al", 0.0, 0.25, 0.1823], ["In", 0.25, 0.0, 0.1823], ["Al", 0.0, 0.75, 0.1823], ["In", 0.25, 0.5, 0.1823], ["Al", 0.5, 0.25, 0.1823], ["In", 0.75, 0.0, 0.1823], ["Al", 0.5, 0.75, 0.1823], ["In", 0.75, 0.5, 0.1823], ["As", 0.1142, 0.125, 0.1367], ["As", 0.3858, 0.375, 0.1367], ["As", 0.1142, 0.625, 0.1367], ["As", 0.3858, 0.875, 0.1367], ["As", 0.6142, 0.125, 0.1367], ["As", 0.8858, 0.375, 0.1367], ["As", 0.6142, 0.625, 0.1367], ["As", 0.8858, 0.875, 0.1367], ["Al", 0.006, 0.9936, 0.0932], ["In", 0.2512, 0.2544, 0.0891], ["Al", 0.0003, 0.4934, 0.0903], ["In", 0.2552, 0.7452, 0.0901], ["Al", 0.5023, 0.9971, 0.0888], ["In", 0.7545, 0.2454, 0.0909], ["Al", 0.4929, 0.5019, 0.091], ["In", 0.7492, 0.7475, 0.0918], ["As", 0.1069, 0.3673, 0.042], ["As", 0.3968, 0.1312, 0.0407], ["As", 0.1125, 0.868, 0.045], ["As", 0.3705, 0.6111, 0.0415], ["As", 0.6146, 0.3766, 0.0513], ["As", 0.8957, 0.1118, 0.0466], ["As", 0.6072, 0.8577, 0.0409], ["As", 0.8861, 0.6244, 0.0457], ["Al", 0.02, 0.2169, 0.9958], ["In", 0.224, 0.0284, 0.0089], ["Al", 0.9945, 0.7439, 0.9964], ["In", 0.2004, 0.5238, 0.9934], ["Al", 0.528, 0.259, 0.9965], ["In", 0.7915, 0.9445, 0.0107], ["Al", 0.5043, 0.7084, 0.9941], ["In", 0.7298, 0.5177, 0.0054], ["Hf", 0.5611, 0.6735, 0.6335], ["Hf", 0.0365, 0.2065, 0.7372], ["O", 0.2607, 0.7622, 0.8158], ["Ca", 0.0902, 0.5613, 0.9011], ["O", 0.9292, 0.8288, 0.7011], ["O", 0.925, 0.6298, 0.4877], ["O", 0.0189, 0.8214, 0.5433], ["O", 0.6617, 0.8041, 0.655], ["Hf", 0.0784, 0.9841, 0.5598], ["Hf", 0.5213, 0.0754, 0.5904], ["Hf", 0.2066, 0.7242, 0.7569], ["O", 0.3966, 0.9024, 0.8686], ["O", 0.1832, 0.5559, 0.7663], ["O", 0.5003, 0.5366, 0.604], ["O", 0.1235, 0.4139, 0.8501], ["O", 0.6537, 0.3544, 0.623], ["O", 0.9475, 0.7289, 0.6251], ["O", 0.6192, 0.7322, 0.5785], ["Hf", 0.4512, 0.2437, 0.7793], ["Hf", 0.9288, 0.5574, 0.6057], ["Hf", 0.9699, 0.3267, 0.8458], ["O", 0.0048, 0.1955, 0.8814], ["Hf", 0.8879, 0.0841, 0.6368], ["Hf", 0.3844, 0.7329, 0.9005], ["O", 0.1373, 0.6717, 0.698], ["O", 0.5022, 0.6458, 0.5093], ["O", 0.1938, 0.2835, 0.5198], ["Ca", 0.3138, 0.3535, 0.8976], ["O", 0.3438, 0.4486, 0.8317], ["Hf", 0.5521, 0.4728, 0.9285], ["Ca", 0.2913, 0.5796, 0.6357], ["Ca", 0.3255, 0.9905, 0.7237], ["O", 0.8786, 0.4178, 0.4771], ["Hf", 0.8163, 0.5932, 0.7033], ["Hf", 0.636, 0.2563, 0.8434], ["O", 0.8813, 0.2686, 0.7344], ["O", 0.0359, 0.929, 0.9046], ["O", 0.6119, 0.9874, 0.5037], ["Hf", 0.0784, 0.5141, 0.7124], ["O", 0.8668, 0.43, 0.5669], ["O", 0.4194, 0.5619, 0.9093], ["Hf", 0.1113, 0.0863, 0.9022], ["Hf", 0.1683, 0.0997, 0.6487], ["O", 0.0561, 0.277, 0.796], ["O", 0.7172, 0.4221, 0.949], ["Hf", 0.3393, 0.074, 0.8459], ["Hf", 0.7398, 0.3216, 0.7576], ["O", 0.0675, 0.7991, 0.7926], ["O", 0.4653, 0.6913, 0.8474], ["O", 0.8128, 0.2013, 0.5135], ["O", 0.7591, 0.6114, 0.639], ["O", 0.2689, 0.1525, 0.8976], ["O", 0.2239, 0.8897, 0.5592], ["O", 0.1329, 0.3562, 0.7332], ["Hf", 0.3318, 0.8536, 0.6078], ["O", 0.8739, 0.9398, 0.485], ["O", 0.9152, 0.2615, 0.9638], ["O", 0.6377, 0.5405, 0.8749], ["Hf", 0.4189, 0.8322, 0.8114], ["O", 0.1977, 0.4552, 0.6701], ["O", 0.7895, 0.8818, 0.8614], ["O", 0.7704, 0.0716, 0.6867], ["O", 0.6746, 0.1265, 0.5725], ["O", 0.6676, 0.4057, 0.5322], ["O", 0.8982, 0.8429, 0.9725], ["Hf", 0.5467, 0.7022, 0.7384], ["Hf", 0.8731, 0.7786, 0.5141], ["O", 0.8132, 0.681, 0.9181], ["Hf", 0.5653, 0.8058, 0.5261], ["O", 0.2955, 0.9806, 0.6465], ["O", 0.4164, 0.4439, 0.4935], ["O", 0.0769, 0.5768, 0.5783], ["O", 0.5343, 0.0955, 0.649], ["O", 0.8254, 0.9103, 0.7641], ["Hf", 0.8934, 0.8255, 0.9047], ["O", 0.9959, 0.7288, 0.8712], ["O", 0.0796, 0.6482, 0.9714], ["O", 0.6237, 0.2826, 0.7086], ["O", 0.8671, 0.2307, 0.6085], ["O", 0.707, 0.7635, 0.4941], ["O", 0.4323, 0.8649, 0.4848], ["Hf", 0.9977, 0.9046, 0.7529], ["O", 0.9168, 0.4648, 0.8791], ["O", 0.1492, 0.8777, 0.7186], ["O", 0.2083, 0.1559, 0.7075], ["O", 0.218, 0.7329, 0.8963], ["O", 0.5818, 0.817, 0.7902], ["O", 0.7991, 0.3317, 0.8183], ["Hf", 0.7548, 0.8937, 0.6983], ["O", 0.5507, 0.5913, 0.6891], ["O", 0.9144, 0.0471, 0.569], ["O", 0.8261, 0.9222, 0.6371], ["O", 0.438, 0.7813, 0.9553], ["Hf", 0.7448, 0.8193, 0.8066], ["O", 0.8303, 0.6535, 0.5592], ["O", 0.4149, 0.7464, 0.6458], ["O", 0.5922, 0.5996, 0.9757], ["O", 0.7218, 0.7246, 0.7298], ["Hf", 0.6003, 0.1087, 0.7052], ["O", 0.2587, 0.2421, 0.6364], ["O", 0.4455, 0.1406, 0.7312], ["O", 0.6472, 0.1852, 0.7786], ["O", 0.9531, 0.5144, 0.6653], ["O", 0.177, 0.9957, 0.8516], ["Hf", 0.7602, 0.2602, 0.9444], ["O", 0.0665, 0.0593, 0.5035], ["O", 0.3293, 0.6757, 0.5697], ["Hf", 0.4963, 0.5162, 0.8334], ["Hf", 0.0672, 0.8057, 0.6617], ["Hf", 0.1576, 0.7108, 0.5544], ["Hf", 0.2113, 0.3832, 0.7963], ["O", 0.7379, 0.2068, 0.8887], ["Hf", 0.7401, 0.3012, 0.5765], ["Hf", 0.1324, 0.8262, 0.8546], ["O", 0.4687, 0.3523, 0.9613], ["O", 0.3604, 0.9839, 0.7923], ["Hf", 0.5861, 0.4163, 0.6734], ["O", 0.2016, 0.4483, 0.9382], ["O", 0.7731, 0.8773, 0.5559], ["Hf", 0.4152, 0.5385, 0.5512], ["O", 0.4951, 0.1561, 0.8374], ["O", 0.3049, 0.4323, 0.5772], ["O", 0.0603, 0.9624, 0.6284], ["O", 0.9385, 0.567, 0.7425], ["O", 0.5328, 0.359, 0.8796], ["O", 0.5268, 0.5871, 0.7776], ["Hf", 0.2744, 0.2675, 0.5741], ["O", 0.1982, 0.6751, 0.4982], ["O", 0.297, 0.2196, 0.8109], ["Hf", 0.7824, 0.5173, 0.517], ["O", 0.7924, 0.6657, 0.8183], ["O", 0.5664, 0.3737, 0.7994], ["O", 0.6469, 0.1835, 0.9793], ["O", 0.1389, 0.1388, 0.5839], ["O", 0.1133, 0.1206, 0.9695], ["O", 0.476, 0.9143, 0.5758], ["O", 0.3785, 0.7692, 0.7466], ["O", 0.0291, 0.0597, 0.7648], ["O", 0.6728, 0.5565, 0.4674], ["Hf", 0.7744, 0.0366, 0.5292], ["Ca", 0.0029, 0.2348, 0.5364], ["Hf", 0.2819, 0.324, 0.6936], ["O", 0.7212, 0.466, 0.7189], ["Hf", 0.7815, 0.7785, 0.6084], ["O", 0.1892, 0.755, 0.6218], ["O", 0.349, 0.3578, 0.7516], ["O", 0.4136, 0.1804, 0.5656], ["Hf", 0.7987, 0.5812, 0.8707], ["O", 0.0113, 0.1403, 0.6742], ["O", 0.4264, 0.3845, 0.6708], ["O", 0.6021, 0.9427, 0.7192]]}, "structure_after_r2scan": {"lattice_angstrom": [[11.771, 0.0, 0.0], [0.0, 11.771, 0.0], [0.0, 0.0, 32.289]], "sites_fractional": [["Al", 0.9913, 0.0017, 0.4606], ["In", 0.285, 0.3158, 0.4679], ["Al", 0.9623, 0.522, 0.4521], ["In", 0.2856, 0.7644, 0.4568], ["Al", 0.5019, 0.9792, 0.464], ["In", 0.7748, 0.276, 0.4541], ["Al", 0.5166, 0.5296, 0.4693], ["In", 0.7049, 0.7071, 0.433], ["As", 0.1186, 0.3955, 0.4175], ["As", 0.3883, 0.1358, 0.4236], ["As", 0.1168, 0.8741, 0.4163], ["As", 0.4044, 0.6281, 0.4107], ["As", 0.6037, 0.3676, 0.4146], ["As", 0.9004, 0.1355, 0.4105], ["As", 0.6066, 0.8879, 0.4047], ["As", 0.8789, 0.6263, 0.3953], ["Al", 0.0125, 0.2609, 0.3661], ["In", 0.2524, 0.0076, 0.3706], ["Al", 0.0092, 0.7592, 0.3634], ["In", 0.2557, 0.5072, 0.3668], ["Al", 0.4996, 0.2432, 0.3677], ["In", 0.7597, 0.0094, 0.3652], ["Al", 0.4996, 0.7538, 0.3622], ["In", 0.7341, 0.4809, 0.3628], ["As", 0.1142, 0.125, 0.319], ["As", 0.3858, 0.375, 0.319], ["As", 0.1142, 0.625, 0.319], ["As", 0.3858, 0.875, 0.319], ["As", 0.6142, 0.125, 0.319], ["As", 0.8858, 0.375, 0.319], ["As", 0.6142, 0.625, 0.319], ["As", 0.8858, 0.875, 0.319], ["Al", 0.0, 0.0, 0.2734], ["In", 0.25, 0.25, 0.2734], ["Al", 0.0, 0.5, 0.2734], ["In", 0.25, 0.75, 0.2734], ["Al", 0.5, 0.0, 0.2734], ["In", 0.75, 0.25, 0.2734], ["Al", 0.5, 0.5, 0.2734], ["In", 0.75, 0.75, 0.2734], ["As", 0.1142, 0.375, 0.2278], ["As", 0.3858, 0.125, 0.2278], ["As", 0.1142, 0.875, 0.2278], ["As", 0.3858, 0.625, 0.2278], ["As", 0.6142, 0.375, 0.2278], ["As", 0.8858, 0.125, 0.2278], ["As", 0.6142, 0.875, 0.2278], ["As", 0.8858, 0.625, 0.2278], ["Al", 0.0, 0.25, 0.1823], ["In", 0.25, 0.0, 0.1823], ["Al", 0.0, 0.75, 0.1823], ["In", 0.25, 0.5, 0.1823], ["Al", 0.5, 0.25, 0.1823], ["In", 0.75, 0.0, 0.1823], ["Al", 0.5, 0.75, 0.1823], ["In", 0.75, 0.5, 0.1823], ["As", 0.1142, 0.125, 0.1367], ["As", 0.3858, 0.375, 0.1367], ["As", 0.1142, 0.625, 0.1367], ["As", 0.3858, 0.875, 0.1367], ["As", 0.6142, 0.125, 0.1367], ["As", 0.8858, 0.375, 0.1367], ["As", 0.6142, 0.625, 0.1367], ["As", 0.8858, 0.875, 0.1367], ["Al", 0.0048, 0.9947, 0.0928], ["In", 0.25, 0.2549, 0.0892], ["Al", 0.9996, 0.494, 0.09], ["In", 0.2536, 0.7466, 0.0899], ["Al", 0.5011, 0.9983, 0.0887], ["In", 0.7527, 0.2477, 0.091], ["Al", 0.492, 0.5033, 0.0907], ["In", 0.7472, 0.7494, 0.0917], ["As", 0.1055, 0.3671, 0.0418], ["As", 0.3961, 0.134, 0.0407], ["As", 0.1112, 0.8695, 0.0444], ["As", 0.3687, 0.6124, 0.0412], ["As", 0.6157, 0.3808, 0.0506], ["As", 0.8937, 0.1151, 0.0469], ["As", 0.6049, 0.8597, 0.0407], ["As", 0.8856, 0.6269, 0.0457], ["Al", 0.0166, 0.2172, 0.9955], ["In", 0.2243, 0.0296, 0.0081], ["Al", 0.9928, 0.7468, 0.996], ["In", 0.1988, 0.5247, 0.9928], ["Al", 0.5258, 0.2628, 0.9968], ["In", 0.7887, 0.9492, 0.0108], ["Al", 0.4987, 0.7148, 0.9936], ["In", 0.7278, 0.526, 0.004], ["Hf", 0.5538, 0.6673, 0.6335], ["Hf", 0.0294, 0.2039, 0.7379], ["O", 0.2481, 0.7717, 0.8144], ["Ca", 0.0829, 0.5597, 0.9011], ["O", 0.9218, 0.8436, 0.6998], ["O", 0.9188, 0.6275, 0.4886], ["O", 0.0109, 0.8197, 0.5438], ["O", 0.6557, 0.7983, 0.6554], ["Hf", 0.074, 0.9813, 0.5596], ["Hf", 0.5173, 0.0679, 0.5783], ["Hf", 0.1957, 0.7232, 0.757], ["O", 0.3904, 0.9033, 0.8686], ["O", 0.1741, 0.5548, 0.7656], ["O", 0.4969, 0.5322, 0.6026], ["O", 0.1118, 0.416, 0.8495], ["O", 0.6526, 0.3492, 0.6247], ["O", 0.9383, 0.7253, 0.6278], ["O", 0.613, 0.7302, 0.5789], ["Hf", 0.4448, 0.2361, 0.7791], ["Hf", 0.9223, 0.5552, 0.607], ["Hf", 0.9606, 0.3287, 0.8461], ["O", 0.9975, 0.1975, 0.8815], ["Hf", 0.8819, 0.0821, 0.6359], ["Hf", 0.3752, 0.7369, 0.9006], ["O", 0.1313, 0.6682, 0.6959], ["O", 0.4938, 0.6411, 0.5097], ["O", 0.1858, 0.2828, 0.5201], ["Ca", 0.3098, 0.3512, 0.8982], ["O", 0.3315, 0.451, 0.8325], ["Hf", 0.5445, 0.4787, 0.9291], ["Ca", 0.2716, 0.5828, 0.6349], ["Ca", 0.3158, 0.9899, 0.7246], ["O", 0.8763, 0.4165, 0.4763], ["Hf", 0.8062, 0.5899, 0.7032], ["Hf", 0.6249, 0.2591, 0.8447], ["O", 0.8718, 0.2583, 0.7357], ["O", 0.0221, 0.9304, 0.9028], ["O", 0.5956, 0.9931, 0.5084], ["Hf", 0.0719, 0.5113, 0.7119], ["O", 0.8632, 0.4291, 0.5672], ["O", 0.4116, 0.5682, 0.9117], ["Hf", 0.1018, 0.0864, 0.902], ["Hf", 0.16, 0.0986, 0.6492], ["O", 0.0462, 0.2768, 0.7962], ["O", 0.7127, 0.429, 0.9481], ["Hf", 0.3315, 0.0735, 0.8473], ["Hf", 0.7321, 0.3144, 0.7587], ["O", 0.0515, 0.796, 0.7936], ["O", 0.4498, 0.6911, 0.8466], ["O", 0.8139, 0.1967, 0.5114], ["O", 0.752, 0.6059, 0.6389], ["O", 0.26, 0.1516, 0.8985], ["O", 0.2184, 0.8865, 0.5587], ["O", 0.1246, 0.3532, 0.733], ["Hf", 0.3239, 0.8529, 0.6088], ["O", 0.8688, 0.9374, 0.4838], ["O", 0.9112, 0.2652, 0.9644], ["O", 0.6279, 0.5438, 0.8746], ["Hf", 0.4095, 0.8334, 0.811], ["O", 0.1957, 0.4521, 0.6711], ["O", 0.7783, 0.8809, 0.8602], ["O", 0.7551, 0.0751, 0.6821], ["O", 0.6751, 0.128, 0.5713], ["O", 0.6674, 0.3979, 0.5315], ["O", 0.8939, 0.8437, 0.9724], ["Hf", 0.5375, 0.6983, 0.7387], ["Hf", 0.8658, 0.7773, 0.5143], ["O", 0.798, 0.6828, 0.9186], ["Hf", 0.5545, 0.7985, 0.5266], ["O", 0.2815, 0.9744, 0.6486], ["O", 0.4105, 0.44, 0.4935], ["O", 0.0725, 0.5773, 0.5808], ["O", 0.5183, 0.0879, 0.6375], ["O", 0.8139, 0.9113, 0.7635], ["Hf", 0.8801, 0.8256, 0.9047], ["O", 0.983, 0.7267, 0.8727], ["O", 0.0773, 0.6491, 0.9716], ["O", 0.6183, 0.2736, 0.7092], ["O", 0.87, 0.2289, 0.6058], ["O", 0.698, 0.7673, 0.4941], ["O", 0.426, 0.8614, 0.4836], ["Hf", 0.9867, 0.9044, 0.7538], ["O", 0.9075, 0.4656, 0.8804], ["O", 0.1399, 0.8719, 0.7203], ["O", 0.2002, 0.1527, 0.7078], ["O", 0.209, 0.7353, 0.8951], ["O", 0.5723, 0.8157, 0.7891], ["O", 0.7898, 0.3369, 0.8185], ["Hf", 0.7438, 0.8968, 0.6973], ["O", 0.5468, 0.586, 0.6892], ["O", 0.9097, 0.045, 0.5681], ["O", 0.8157, 0.9218, 0.6358], ["O", 0.4299, 0.7874, 0.9554], ["Hf", 0.7353, 0.8166, 0.8055], ["O", 0.8244, 0.6524, 0.5594], ["O", 0.4075, 0.7418, 0.6448], ["O", 0.5869, 0.6056, 0.9759], ["O", 0.7136, 0.7241, 0.7297], ["Hf", 0.581, 0.1079, 0.6936], ["O", 0.2541, 0.2378, 0.6363], ["O", 0.4376, 0.1419, 0.7272], ["O", 0.6356, 0.188, 0.7843], ["O", 0.9452, 0.5047, 0.6654], ["O", 0.1695, 0.995, 0.8521], ["Hf", 0.7568, 0.2672, 0.9446], ["O", 0.0621, 0.0555, 0.5035], ["O", 0.3191, 0.6699, 0.5694], ["Hf", 0.4855, 0.515, 0.8336], ["Hf", 0.0597, 0.8059, 0.6625], ["Hf", 0.15, 0.71, 0.5538], ["Hf", 0.2033, 0.3807, 0.7967], ["O", 0.7311, 0.212, 0.8895], ["Hf", 0.7364, 0.2991, 0.5774], ["Hf", 0.1182, 0.827, 0.8547], ["O", 0.4646, 0.3555, 0.9618], ["O", 0.3599, 0.9895, 0.7924], ["Hf", 0.5826, 0.411, 0.6749], ["O", 0.1948, 0.4465, 0.9381], ["O", 0.7688, 0.876, 0.5558], ["Hf", 0.4055, 0.5326, 0.5518], ["O", 0.4839, 0.1583, 0.8407], ["O", 0.2984, 0.4255, 0.5778], ["O", 0.0496, 0.963, 0.6282], ["O", 0.9339, 0.5778, 0.7404], ["O", 0.5197, 0.3659, 0.88], ["O", 0.5208, 0.5841, 0.7777], ["Hf", 0.269, 0.2608, 0.5736], ["O", 0.1887, 0.673, 0.4973], ["O", 0.2883, 0.2186, 0.8114], ["Hf", 0.7806, 0.5135, 0.5174], ["O", 0.7834, 0.6638, 0.818], ["O", 0.55, 0.3723, 0.8001], ["O", 0.6452, 0.1891, 0.9794], ["O", 0.1344, 0.1358, 0.5837], ["O", 0.1071, 0.1186, 0.9693], ["O", 0.4634, 0.9056, 0.5732], ["O", 0.3691, 0.7648, 0.7469], ["O", 0.0259, 0.0572, 0.7658], ["O", 0.6671, 0.5557, 0.469], ["Hf", 0.7737, 0.0352, 0.5291], ["Ca", 0.9961, 0.2334, 0.5387], ["Hf", 0.2778, 0.3192, 0.694], ["O", 0.7168, 0.4599, 0.7207], ["Hf", 0.7741, 0.7765, 0.6085], ["O", 0.1797, 0.7578, 0.621], ["O", 0.3419, 0.3527, 0.7522], ["O", 0.4056, 0.1753, 0.5583], ["Hf", 0.79, 0.5822, 0.871], ["O", 0.0026, 0.1392, 0.6745], ["O", 0.4255, 0.3731, 0.6716], ["O", 0.5888, 0.9498, 0.7147]]}, "definitions": "The barrier for holes is the channel's valence edge less the insulator's, and that for electrons is the insulator's conduction edge less the channel's. By our own rule, the glass's valence edge passes over one filled level for every 20 anions, which in oxides usually puts it 0.2 to 0.7 eV under the highest, and with nitrogen can put it further. Its conduction edge passes over up to as many empty levels that are spread over fewer than ten atoms.", "run_times": ["r²SCAN and HSE06 on the channel's crystal in our DFT code (8 atoms): 322 s on 16 vCPUs (Intel Xeon).", "melt, quench and vibrations of the glass with PET-MAD, 6 runs (99 atoms): 1,165 to 2,119 s each on 4 vCPUs (AMD EPYC, Intel Xeon).", "r²SCAN relaxation of the glass in our DFT code, 6 runs (99 atoms): 106 to 568 s each on 16 vCPUs (AMD EPYC, Intel Xeon).", "levels of the glass in our DFT code, once with HSE06 and twice with dielectric-dependent PBE0, 6 runs (99 atoms): 459 to 1,024 s each on 16 vCPUs (AMD EPYC, Intel Xeon).", "melt and quench of the insulator on the channel with PET-MAD, 10 runs (239 atoms): 712 to 2,001 s each on 16 vCPUs (AMD EPYC, Intel Xeon).", "r²SCAN relaxation of the stack in our DFT code, 10 runs (239 atoms): 328 to 1,523 s each on 16 vCPUs (AMD EPYC, Intel Xeon)."]}